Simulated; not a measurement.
{"formula": "TiTa2W", "space_group": "P4/mmm", "property": "magnetic ground state among collinear orders", "method": {"name": "r²SCAN", "program": "dft", "known_error": "On metals with no moment on V to Ni or in an f shell in our tests, it told rightly whether a magnet has a net moment or is an antiferromagnet in 4 of 7, gave moments to 7 of 18 that have no magnetic order, and made weak magnets' moments several times too large. Its competing phases and elements may have used any of our builds. Put on one zero, their energies agreed within 0.13 meV per atom in nine of ten, but about one magnetic run in fifty ended in another state."}, "notes": ["The moments are spins alone, and a site's is that within a sphere whose radius is about 0.4 of its atom's shortest bond.", "The values with spin–orbit coupling rest on a further run, with no atom moved and the spins started along c. All the others leave it out.", "r²SCAN can give a metal moments that are too large, or that the real one lacks, and can choose the wrong order."], "caution": "Some of these results are doubtful; see the notes after them.", "structure": {"cell": {"a": 4.597, "c": 3.241}, "sites": [["Ti", "1a", 0, 0, 0], ["Ta", "2e", 0, 0.5, 0.5], ["W", "1c", 0.5, 0.5, 0]], "relaxed_in": "r²SCAN", "starting_structure": "a calculated one from the Alexandria database"}, "values": {"magnetic_order": "antiferromagnetic", "kind_of_order_is_decided_in_this_method": true, "net_moment_μB_per_formula_unit": 0.0, "site_moments_μB": {"Ti": [0.76, -0.76]}, "with_spin_orbit": {"sizes_of_spin_moments_μB": {"Ti": 0.7}}, "without_it_on_the_same_k_points": {"sizes_of_spin_moments_μB": {"Ti": 0.74}}, "list_of_orders": [{"order": "the ground state's order (spins opposed in all of the Ti–Ti pairs at 3.23 Å and half at 4.59 Å)", "energy_meV_per_magnetic_atom": -13.4}, {"order": "spins opposed in all of the Ti–Ti pairs at 3.23 Å and none at 4.59 Å (0.5 μB on Ti)", "energy_meV_per_magnetic_atom": -2.3}, {"order": "spins opposed in all of the Ti–Ti pairs at 3.23 Å and 3/4 at 4.59 Å (0.6 μB on Ti)", "energy_meV_per_magnetic_atom": -1.7}, {"order": "parallel spins (0.4 μB on Ti)", "energy_meV_per_magnetic_atom": 0}]}, "ground_state": {"method": "r²SCAN", "program": "dft", "energy_above_hull_meV_per_atom": 51}, "notes_on_the_results": {"notes": ["By their coarse meshes of k-points, the list's energies can be several meV off.", "Another structure of this formula, one from the Materials Project in space group Fm-3m, lies 10 meV per atom below the crystal.", "Spins are opposed in all of the Ti–Ti pairs at 3.24 Å and in half at 4.60 Å. The spins form alternating (101) layers, 2.6 Å apart.", "This is the lowest state found from eight collinear starts. The list's distances and energies, per Ti, are from rougher runs with fewer k-points, on the structure relaxed from parallel spins. With the two compared states relaxed and with the full k-points, this state lies 19.7 meV per Ti below parallel spins. The list leaves out the state without moments, which lies at +6.6.", "In its magnetic order, a distortion strains the crystal by up to 0.6%, which is averaged out in the structure that is given."]}}